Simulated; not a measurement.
{"formula": "Y5Sb4S", "space_group": "Immm", "property": "orbital make-up of the electronic states", "method": {"name": "r²SCAN+rVV10, with Löwdin's projections of the states", "program": "our DFT code", "known_error": "In our tests on 61 crystals, our DFT code and VASP agreed within 0.05 eV on a centre and 1 point on a share nine times in ten, but another choice of orbitals often changes a share by 10 to 60% of itself, and typically moves a centre by 0.1 eV, or by 0.3 for an early metal's d and 0.7 for a metal's p."}, "notes": ["Our DFT code projects the states on free atoms' orbitals, made orthogonal by Löwdin's method, and our own script averages over energy, so counts and shares are approximate.", "A shell's centre is the mean energy of the middle 80% of its filled states, over all its element's atoms, and its marks are the means around their 10% and 90% points. Its count includes its share of the bonds, so a formally empty shell has one too.", "Energies are from the Fermi level, and states are counted down to −17 eV. A shell may have gaps between its marks, so its centre is a mean and needn't be a level. Weight in a distant band can pull a mark far out, and the centre too.", "Densities of states are of both spins, and are converged to about 5%, except beside narrow peaks and in dips. Those at the Fermi level are averaged over about 0.1 eV, so beside a steep edge they take in its tail.", "The rest of the states lies in shells that aren't named, such as most elements' outer s, or in no orbital, as between the atoms. Most metals' empty p shells aren't projected on, so their neighbours' counts and shares take in part of that weight.", "The d shell of Y is wide enough to take in part of the neighbours' states, so its weight in the filled states and at the Fermi level can be too high.", "These states are calculated without spin–orbit coupling, which would split Sb 5p."], "structure": {"cell": {"a": 4.275, "b": 6.085, "c": 21.424}, "sites": [["Y", "2a", 0, 0, 0], ["Y", "4i", 0, 0, 0.2018], ["Y", "4i", 0, 0, 0.4072], ["Sb", "4j", 0.5, 0, 0.0993], ["Sb", "4j", 0.5, 0, 0.3047], ["S", "2d", 0.5, 0, 0.5]], "relaxed_in": "r²SCAN+rVV10", "starting_structure": "a calculated one from the Alexandria database"}, "values": {"filled_shells": {"Y 4d": {"electrons_per_atom": 2.0, "centre_eV": -3.18, "lower_mark_eV": null, "upper_mark_eV": -1.1}, "Sb 5s": {"electrons_per_atom": 1.5, "centre_eV": -9.63, "lower_mark_eV": -10.2, "upper_mark_eV": -8.8}, "Sb 5p": {"electrons_per_atom": 3.9, "centre_eV": -2.75, "lower_mark_eV": -4.1, "upper_mark_eV": -1.6}, "S 3p": {"electrons_per_atom": 4.8, "centre_eV": -4.84, "lower_mark_eV": -5.4, "upper_mark_eV": -3.5}}, "states_at_the_fermi_level_per_eV_per_atom": 0.23, "mean_states_per_eV_per_atom_in_ranges_from_the_fermi_level": {"−1.5 to 0 eV": 0.16, "−0.3 to 0 eV": 0.19, "0 to 0.3 eV": 0.25, "0 to 1.5 eV": 0.47}, "shares_at_the_fermi_level_percent": {"Y 4d": 79, "Sb 5p": 15, "S 3p": 1, "the rest": 5}, "states_at_the_fermi_level_per_eV_per_atom_of_its_element": {"Y 4d": 0.36, "Sb 5s": 0.002, "Sb 5p": 0.083, "S 3p": 0.031}}, "ground_state": {"method": "r²SCAN+rVV10", "program": "our DFT code", "energy_above_hull_meV_per_atom": 27, "magnetic_order": "none"}, "notes_on_the_results": {"notes": ["Part of Y 4d lies far down, among the s bands, which pull its lower mark down to −8.3 eV, so that isn't given as a value.", "Within 1.5 eV of the Fermi level the density of states, per eV and atom and averaged over about 0.1 eV, is highest (0.76) at the upper end of that range. Within 1.5 eV of the Fermi level it is lowest (0.095) at −0.70 eV."]}, "run_times": {"this_property": ["Our DFT code, r²SCAN+rVV10 single point with density of states (10 atoms, 9×9×9 k-mesh, 16×16×16 k-mesh for the density of states): 67 s on 16 vCPUs (AMD EPYC)."]}}